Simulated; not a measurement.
{"formula": "MgF2", "space_group": "I4_1/amd", "property": "band gap under pressure", "method": {"name": "r²SCAN, from cells of slightly less and more volume with the shape and atoms relaxed, at 0 K", "program": "dft", "known_error": "In our tests of r²SCAN on nine mostly stiff crystals without moments, the gap's dE/d ln V was on average 1.0 eV from the measured one and its dE/dP 7 meV per GPa, though a soft crystal's error per GPa can be many times that."}, "notes": ["The remaining notes are on the crystal's structure and ground state.", "The gap of a halide in r²SCAN is typically 25 to 35% too narrow, by our tests."], "structure": {"origin_choice": 2, "cell": {"a": 3.879, "c": 9.546}, "sites": [["Mg", "4a", 0, 0.75, 0.125], ["F", "8e", 0, 0.25, 0.0861]], "relaxed_in": "r²SCAN", "starting_structure": "a calculated one from the Alexandria database"}, "values": {"gap_slope_with_pressure_meV_per_GPa": 70.7, "gap_slope_with_log_volume_eV": -5.35, "least_direct_gap_slope_with_log_volume_eV": -6.06, "hydrostatic_bulk_modulus_GPa": 75.6}, "measured": ["Measured on MgF2 (tetragonal, P42/mnm): bulk modulus 101.32 GPa.", "Measured on MgF2 (P42/mnm): bulk modulus 105.1 GPa (Brillouin scattering at room temperature).", "Measured on MgF2 (rutile, P42/mnm): bulk modulus 97.1 GPa (single crystal, 298 K, isothermal, K' fixed at 5.1, X-ray diffraction compression)."], "ground_state": {"method": "r²SCAN", "program": "dft", "energy_above_hull_meV_per_atom": 41, "band_gap_eV": 8.03, "magnetic_order": "none"}, "notes_on_the_results": {"notes": ["With 2% less and more volume (steps of 0.02 in ln V), and the shape and atoms relaxed, the pressure changes by +1.55 and −1.48 GPa, which is a bulk modulus of 75.6 GPa. Each 1% of volume changes a by 0.20% and c by 0.59%.", "The r²SCAN gap changes by +107 meV when squeezed and by −107 meV when stretched, so dE/d ln V is −5.35 eV and dE/dP is 70.7 meV per GPa.", "The least direct gap changes by +117 meV when squeezed and by −125 meV when stretched, so its dE/d ln V is −6.06 eV and its dE/dP is 80.1 meV per GPa.", "The remaining notes are on the crystal's structure and ground state.", "The crystal lies 41 meV per atom above another structure of this formula, one from the Materials Project in space group P4_2/mnm."]}, "run_times": {"this_property": ["r²SCAN relaxation in a fixed cell, 7 runs (6 atoms, 512 k-points): from 7 s (1 step) to 10 s (3 steps) on 4 vCPUs (AMD EPYC), summing to 58 s.", "r²SCAN single point with band energies, 3 runs (6 atoms, bands at 52 k-points): from 4 s (147 k-points) to 6 s (128 k-points) on 4 vCPUs (AMD EPYC), summing to 16 s.", "Together these used 4.9 vCPU-minutes."]}}